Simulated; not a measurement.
{"formula": "RuRhIn2", "space_group": "Fm-3m", "property": "Mössbauer parameters", "of": {"nucleus": "99Ru"}, "method": {"name": "r²SCAN", "program": "dft", "known_error": "In our tests its isomer shifts missed 11 measured ones by 0.06 mm/s on average, of a range of 1.9."}, "notes": ["The parameters are for atoms at rest. Velocities are for the γ ray of 89.4 keV.", "The isomer shift is against Ru metal, from the density at the nucleus by a straight line that is fitted to the measured shifts of 11 sites. Four of those are complex ions, which we calculated in salts of our own choice."], "values": {"sites": {"Ru": {"isomer_shift_mm_per_s": -0.82, "quadrupole_coupling_mm_per_s": 0}}}, "structure": {"cell": {"a": 6.4}, "sites": [["Ru", "4a", 0, 0, 0], ["Rh", "4b", 0.5, 0.5, 0.5], ["In", "8c", 0.25, 0.25, 0.25]], "relaxed_in": "r²SCAN", "starting_structure": "a calculated one from the Alexandria database"}, "ground_state": {"method": "r²SCAN", "program": "dft", "energy_above_hull_meV_per_atom": 59, "magnetic_order": "none"}, "notes_on_the_results": {"notes": ["By Löwdin's projections, Ru's d orbitals hold 7.67 electrons. These counts move charge from anions to cations, so they compare only between sites with like neighbours, and to about 0.03 electron."]}, "run_times": {"this_property": ["r²SCAN single point with electric field gradients, 2 runs (4 atoms): 8 s (18×18×18 k-mesh) and 15 s (25×25×25 k-mesh) on 4 vCPUs (AMD EPYC).", "r²SCAN single point (4 atoms, 15×15×15 k-mesh): 7 s on 4 vCPUs (AMD EPYC).", "Together these used 2.0 vCPU-minutes."]}}